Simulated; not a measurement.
{"title": "W dissolved in hexagonal MoC", "series": ["Guests in hexagonal MoC, between the sites", "Guests in hexagonal MoC, on the Mo site", "W in conducting carbides, between the sites", "W in conducting carbides, on a metal's site"], "method": "Plane-wave PAW DFT in our DFT code, in a neutral periodic cell of the ideal crystal, of fixed size, at 0 K, with no zero-point energy or spin–orbit coupling. The learned potentials PET-MAD-S 1.6 and PET-OMat-S 1.0 proposed starting structures, and give none of the values. r²SCAN relaxed them with quicker settings: a 2×2×2 k-mesh, a smearing of 0.2 eV, coarser grids, larger cores for a host's late metals, and plane waves that fade out around 390 eV. r²SCAN's energies are single points at those structures, on a 6×6×6 mesh (interpolated from a coarser one) with that cutoff at 450 eV and a search for lower electronic and magnetic states, and are extrapolated from a smearing of 0.1 eV to none. PBEsol, RPBE and optB86b-vdW gave single points on the coarse mesh, with spin only where r²SCAN has moments and with those structures stretched to each one's own lattice, and take r²SCAN's correction for the mesh.", "definitions": "A solution energy is that of putting one guest atom in the crystal, and is positive where that costs energy. The guest comes from body-centred cubic W. A removed host atom goes to a reservoir at either of two limits. Each is where the host meets that pure element (body-centred cubic Mo; diamond) or, if that comes first, where the other element's vacancies cost nothing. Each method has its own limits, which are named as in r²SCAN. These are outer bounds, which ignore antisites, the host's other compounds and any that the guest would form. A relaxation volume is by how much the defect would swell the crystal at a fixed shape (which the bulk modulus also assumes), from the cell's pressure. The strain energy is roughly what that swelling would take off the solution energy, and hasn't been taken off. A route's highest saddle includes the making of any vacancy, and so is its activation energy in equilibrium, along its easiest direction. Routes and sites that aren't listed aren't compared, and may be lower.", "known_errors": "These solution energies haven't been checked against measurements. Interstitials' barriers in compounds haven't been checked against measurements. In compounds, activation energies were on average 51% off the measured ones, and 9 of 10 were too high. That misses our mark for the values. In tests, a final mesh 1.6 times as dense moved 9 solution energies by 0.03 eV on average (0.9% of their size, and 0.06 eV at most). Cells of twice the size moved 15 solution energies by 0.05 eV on average (1.4% of their size, and 0.19 eV at most). VASP in our DFT code's place moved 9 solution energies by 0.01 eV on average (0.3% of their size, and 0.03 eV at most).", "host": {"name": "hexagonal MoC", "structure": "WC type", "space_group": "P-6m2 (187)", "r²SCAN lattice constants, Å": [2.912, 2.912, 2.817], "r²SCAN bulk modulus, GPa": 365, "supercell": "128 sites, at least 11.27 Å from their images", "formation energy, eV per atom": {"r²SCAN": -0.21, "PBEsol": -0.23, "RPBE": -0.18, "optB86b-vdW": -0.23}, "r²SCAN mean Bader charges, e": {"Mo": 1.34, "C": -1.34}, "r²SCAN chemical potentials, in eV from the pure elements'": {"Mo-rich": {"Mo": 0.0, "C": -0.43}, "C-rich": {"Mo": -0.43, "C": 0.0}}}, "sites": {"on the Mo site": {"solution energy, eV": {"against pure Mo": {"r²SCAN": -0.03, "PBEsol": -0.04, "RPBE": -0.03, "optB86b-vdW": -0.04}, "Mo-rich": {"r²SCAN": -0.03, "PBEsol": -0.04, "RPBE": -0.03, "optB86b-vdW": -0.04}, "C-rich": {"r²SCAN": -0.45, "PBEsol": -0.49, "RPBE": -0.4, "optB86b-vdW": -0.49}}, "agreement": "r²SCAN, PBEsol, RPBE and optB86b-vdW put its value against pure Mo from -0.04 to -0.03 eV.", "in r²SCAN": {"guest's nearest atoms' distances, Å": {"C": [2.19, 2.19, 2.19, 2.19, 2.19, 2.19], "Mo": [2.82, 2.82]}, "guest's Bader charge, e": 1.51, "guest's Bader volume, Å³": 11.5, "guest's moment, μB": 0.0, "relaxation volume, Å³": 0.2, "those distances in the perfect crystal, Å": {"C": [2.19, 2.19, 2.19, 2.19, 2.19, 2.19], "Mo": [2.82, 2.82]}, "guest's distance from the site, Å": 0.0, "largest move of a host atom, Å": 0.01, "strain energy of the fixed cell, eV": 0.0, "atoms around the guest (x y z from it, Å)": "C -1.45 -0.84 1.41; C 1.45 -0.84 -1.41; C -1.45 -0.84 -1.41; C 1.45 -0.84 1.41; C 0.00 1.68 -1.41; C 0.00 1.68 1.41; Mo 0.00 0.00 -2.82; Mo 0.00 0.00 2.82; Mo -2.91 0.00 0.00; Mo -1.46 2.52 0.00; Mo -1.45 -2.52 0.00; Mo 1.46 2.52 0.00; Mo 1.46 -2.52 0.00; Mo 2.91 0.00 0.00"}}, "added, as an interstitial": {"solution energy, eV": {"r²SCAN": 9.05, "PBEsol": 8.81, "RPBE": 8.68, "optB86b-vdW": 8.81}, "agreement": "r²SCAN, PBEsol, RPBE and optB86b-vdW put it from 8.68 to 9.05 eV, a spread of 4% of r²SCAN's value.", "in r²SCAN": {"form": "The guest is on a site of Mo, 0.01 Å from its centre. Empty or shared site: C (3.7 Å from the guest). An atom of Mo (2.9 Å from the guest) lies off the sites, 2.23 Å from an atom of C. An atom of C (4.6 Å from the guest) lies off the sites, 1.59 Å from an atom of C.", "guest's nearest atoms' distances, Å": {"C": [2.17, 2.17, 2.21, 2.22, 2.22, 2.22]}, "guest's Bader charge, e": 1.5, "guest's Bader volume, Å³": 11.5, "guest's moment, μB": 0.0, "relaxation volume, Å³": 19.3, "atoms around the guest (x y z from it, Å)": "C 1.44 -0.82 -1.40; C 1.43 -0.82 1.42; C -1.44 -0.87 -1.43; C 0.04 1.69 -1.43; C 0.03 1.70 1.42; C -1.46 -0.87 1.42; Mo 0.00 0.01 -2.82; Mo 0.00 0.00 2.84; Mo -2.15 1.25 1.42; Mo 1.44 -2.50 0.01; Mo 2.90 0.02 0.01; Mo -1.46 -2.55 0.00; Mo 1.48 2.55 0.00; Mo -1.29 2.71 -0.19; Mo -3.02 -0.21 -0.14", "strain energy of the fixed cell, eV": 0.32}}}, "compared": {"Mo-rich": {"lowest of these sites": {"r²SCAN": "Mo site", "PBEsol": "Mo site", "RPBE": "Mo site", "optB86b-vdW": "Mo site"}, "each route's highest saddle over the guest on its lowest site, eV": {"as an interstitial": {"r²SCAN": 12.67, "PBEsol": 12.84, "RPBE": 12.26, "optB86b-vdW": 12.51}, "by Mo vacancies": {"r²SCAN": 9.39, "PBEsol": 9.79, "RPBE": 8.88, "optB86b-vdW": 9.51}}, "lowest of these routes": {"r²SCAN": "by Mo vacancies", "PBEsol": "by Mo vacancies", "RPBE": "by Mo vacancies", "optB86b-vdW": "by Mo vacancies"}}, "C-rich": {"lowest of these sites": {"r²SCAN": "Mo site", "PBEsol": "Mo site", "RPBE": "Mo site", "optB86b-vdW": "Mo site"}, "each route's highest saddle over the guest on its lowest site, eV": {"as an interstitial": {"r²SCAN": 13.09, "PBEsol": 13.29, "RPBE": 12.63, "optB86b-vdW": 12.96}, "by Mo vacancies": {"r²SCAN": 8.96, "PBEsol": 9.34, "RPBE": 8.51, "optB86b-vdW": 9.06}}, "lowest of these routes": {"r²SCAN": "by Mo vacancies", "PBEsol": "by Mo vacancies", "RPBE": "by Mo vacancies", "optB86b-vdW": "by Mo vacancies"}}}, "run_times": ["r²SCAN relaxation of the perfect supercell, in our DFT code (128 atoms): 54 s on 16 vCPUs (AMD EPYC).", "r²SCAN single points at the full cutoff, on the fine mesh with a search for lower electronic states, and on the coarse mesh, in our DFT code, 2 runs (128 atoms): 450 to 621 s each on 16 vCPUs (AMD EPYC).", "single points in PBEsol, RPBE, optB86b-vdW, in our DFT code, 2 runs (128 atoms): 96 to 156 s each on 8 vCPUs (AMD EPYC).", "relaxations of a reference crystal or molecule in each functional, in our DFT code, 8 runs (1 to 8 atoms): 5 to 15 s each on 8 vCPUs (AMD EPYC).", "a search for single sites' forms with the learned potential PET-OMat-S 1.0, which only proposes structures (128 atoms): 42 s on 4 vCPUs (AMD EPYC).", "r²SCAN relaxations of one site, in our DFT code (128 atoms): 153 s on 8 vCPUs (AMD EPYC).", "a search for forms and paths with the learned potential PET-OMat-S 1.0, which only proposes structures, 2 runs (129 atoms): 2,855 to 3,684 s each on 8 vCPUs (AMD EPYC).", "a stretch of the search for the lowest path, which is many r²SCAN relaxations and elastic bands, in our DFT code, 14 runs (129 atoms): 72 to 7,082 s each on 16 vCPUs (AMD EPYC, Intel Xeon).", "a search for forms and paths with the learned potential PET-MAD-S 1.6, which only proposes structures (129 atoms): 6,327 s on 8 vCPUs (AMD EPYC).", "a stretch of the search for the lowest path, which is many r²SCAN relaxations and elastic bands, in our DFT code (129 atoms): 1,898 s on one H100.", "r²SCAN single points at the full cutoff, on the fine mesh with a search for lower electronic states, and on the coarse mesh, in our DFT code, 4 runs (129 atoms): 30 to 39 s each on one H100.", "single points in PBEsol, RPBE, optB86b-vdW, in our DFT code (129 atoms): 22 s on one H100.", "single points in HSE06, in our DFT code (129 atoms): 45 s on one H100."]}